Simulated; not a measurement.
{"material": "amorphous Sc₃₇Hf₃₅Zr₂₈ oxynitride with 12% N", "nominal_atomic_percent": {"Hf": 12.9, "N": 7.58, "O": 55.55, "Sc": 13.64, "Zr": 10.32}, "how_its_cells_were_made": "The learned potential PET-MAD-S 1.6 cooled 6 melts of about 100 atoms (starting temperature 4300 to 4500 K) at 94 to 300 K/ps, with its pressure corrected to DFT's, to 45% of their starting temperature, and then to 300 K in a few ps. VASP, in r²SCAN+rVV10 without spin, then relaxed each glass's atoms and volume at 0 K. Springs kept the hot anions from pairing. So fast a quench leaves more disorder than a real glass has, and the composition may really crystallise or unmix.", "cell": "Number 2 of 6. One cell's values scatter about the glass's.", "atoms_in_the_cell": {"Hf": 13, "N": 7, "O": 55, "Sc": 13, "Zr": 10}, "structure": {"method": "A learned potential's quench, last relaxed in r²SCAN+rVV10 by our DFT code.", "cubic_cell_side_angstrom": 10.691, "positions_angstrom": {"Hf": [[0.13, 0.1, 2.6], [3.52, 8.44, 8.95], [5.86, 7.26, 0.3], [3.4, 9.01, 1.48], [8.09, 7.63, 5.8], [5.35, 0.43, 9.5], [6.19, 9.38, 3.39], [7.05, 5.1, 3.41], [8.34, 7.37, 8.99], [3.95, 6.02, 2.73], [2.48, 5.74, 10.49], [1.66, 8.44, 4.18], [8.21, 4.44, 0.09]], "N": [[4.79, 3.41, 7.38], [3.57, 7.93, 3.47], [8.62, 4.82, 2.03], [7.66, 3.5, 4.57], [7.42, 0.63, 9.52], [3.75, 7.12, 0.75], [2.62, 5.01, 3.98]], "O": [[10.15, 8.29, 9.13], [0.42, 6.87, 3.81], [6.78, 3.12, 0.33], [10.46, 0.65, 7.27], [6.96, 5.82, 9.93], [2.06, 6.93, 8.88], [2.09, 9.26, 10.39], [5.09, 7.12, 9.01], [7.54, 3.43, 7.6], [7.9, 0.83, 6.61], [7.54, 8.62, 7.57], [10.42, 4.12, 4.63], [4.4, 5.83, 6.71], [5.24, 10.59, 4.95], [2.06, 7.34, 5.86], [4.13, 2.46, 2.3], [1.46, 4.11, 9.69], [10.04, 3.19, 7.16], [4.45, 2.05, 10.03], [7.61, 6.08, 7.18], [4.92, 9.3, 10.52], [4.57, 10.35, 2.42], [10.68, 9.63, 4.2], [10.4, 5.91, 6.91], [9.53, 3.17, 9.83], [10.22, 1.39, 4.39], [4.17, 4.64, 9.7], [9.86, 8.54, 6.3], [10.17, 0.65, 9.91], [2.27, 1.49, 7.27], [1.51, 1.38, 1.94], [4.97, 2.5, 4.87], [0.83, 6.46, 0.86], [7.89, 9.58, 4.81], [3.06, 4.56, 1.38], [9.9, 9.47, 1.31], [6.2, 7.75, 2.27], [5.38, 0.66, 7.44], [9.44, 5.73, 9.6], [4.44, 8.81, 7.02], [7.26, 10.47, 2.12], [2.42, 2.34, 4.56], [2.59, 10.34, 4.83], [9.49, 1.44, 1.67], [3.53, 10.5, 8.79], [0.36, 3.71, 1.93], [1.55, 9.26, 2.22], [7.61, 8.4, 10.53], [8.33, 6.1, 4.58], [1.97, 4.08, 6.67], [1.88, 1.7, 9.86], [5.69, 5.25, 1.67], [1.88, 9.36, 7.52], [5.2, 5.5, 4.29], [6.17, 8.03, 5.17]], "Sc": [[0.43, 8.33, 0.24], [0.89, 2.37, 5.98], [10.53, 5.62, 2.4], [1.09, 5.55, 5.3], [0.67, 7.75, 7.46], [6.31, 2.3, 6.38], [6.42, 9.87, 6.5], [3.08, 2.98, 8.63], [9.35, 2.94, 3.29], [4.29, 7.36, 5.51], [10.66, 4.61, 8.5], [2.19, 3.33, 2.77], [1.26, 0.15, 8.82]], "Zr": [[9.54, 10.5, 5.66], [8.85, 1.62, 8.38], [4.88, 3.48, 0.72], [3.44, 10.6, 6.67], [5.62, 5.16, 8.15], [0.4, 2.29, 0.3], [3.95, 1.09, 3.79], [8.71, 4.46, 6.1], [3.82, 4.08, 5.57], [8.34, 10.51, 0.5]]}}, "density": {"method": "The volume that VASP's r²SCAN+rVV10 gave after the learned potential's quench.", "known_error": "It was 4% from the measured density (root mean square) in 45 oxide glasses and dense films.", "g_per_cm3": 6.52}, "thermal_conductivity": {"method": "Calculated by the harmonic theory of Allen and Feldman, in r²SCAN+rVV10 without spin, by our plane-wave PAW DFT code. That relaxed the cell's atoms again at its volume, to 0.003 eV/Å, and found its force constants by perturbation theory, at 500 eV and Γ. They were interpolated to 4×4×4 wavevectors, with the long-ranged forces of the Born charges. A mode's diffusivity sums its couplings to the others by the heat flux, and we gave that sum's delta function a Gaussian's standard deviation of 1.2 meV, which is four spacings of the lower half of the modes. The modes have Bose–Einstein statistics, and the structure is frozen at every temperature. Anharmonicity, the long free paths of sound waves, any electrons' heat and a film's interfaces are left out.", "known_error": "It usually reads low, and it failed its check on films. For about 55 bulk oxide glasses at room temperature, it gave a median 0.8 of the measured value, and 0.65 to 1.1 for eight in ten. About a quarter of those were measured as diffusivities, which we multiplied by our own heat capacities. For 19 oxide and nitride films the median was 0.8 too, but that range was 0.5 to 1.6, and it predicted the changes between one laboratory's films no better than assuming none. In–Zn and In–Ga–Zn oxides read 0.45 to 0.75, and no oxide of Hf or Zr could be checked. Other temperatures are nearly unchecked, and the cold values can be much lower still, as Si₃N₄'s was at 100 K.", "at_300_k_w_per_m_k": 0.939, "along_x_y_and_z_at_300_k_w_per_m_k": [0.894, 0.947, 0.975], "by_temperature_w_per_m_k": {"100 K": 0.439, "150 K": 0.63, "200 K": 0.77, "250 K": 0.869, "300 K": 0.939, "400 K": 1.02, "500 K": 1.07, "600 K": 1.1}}, "dielectric_response": {"method": "Perturbation theory in r²SCAN+rVV10 by our DFT code, on a shifted 2×2×2 mesh, with the ions' part from the harmonic modes at Γ. One soft mode can dominate that part in a cell.", "known_error": "These weren't themselves checked against measurements. In 356 oxide cells both constants were a median 2% above those of a method in VASP, whose static constant erred by about 25% against measured oxides. That one was 1.6 to 1.8 times too high for five of nine films with much La or Zr, and only 0.4 to 0.6 of the four highest measured constants, those of Nb₂O₅, SrTa₂O₆, LaLuO₃ and a bismuth borate.", "electronic_dielectric_constant": 4.79, "static_dielectric_constant": 22.7, "mean_born_charges_e": {"Hf": 4.84, "N": -3.15, "O": -2.56, "Sc": 3.81, "Zr": 5.04}}, "notes_on_the_results": {"remarks": ["1 of the 6 melts showed Bragg peaks at first, and ended amorphous only when cooled again, faster."]}, "run_times": ["r²SCAN+rVV10 relaxation, perturbation theory with a field and Allen–Feldman sums in our DFT code (98 atoms): 720 s on 16 vCPUs (AMD EPYC)."]}